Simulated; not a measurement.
{"formula": "WS2", "space_group": "P6_3/mmc", "property": "electronic permittivity and Born charges", "method": {"name": "HSE06 perturbation theory, with the ions held, on the structure from r²SCAN+rVV10", "program": "dft", "known_error": "In our tests of HSE06 on 19 crystals without moments, the electronic permittivity was typically 2% from the measured one, and at worst 35% too low."}, "notes": ["The indices and the reflectance, at normal incidence, hold well below the gap and above the vibrations, and the polarisability is by Clausius and Mossotti's relation. A single permittivity is a mean over directions, and the single index and the reflectance follow from the mean electronic permittivity. The principal indices are listed lowest first, and the birefringence is their spread.", "Tensors have x along a and y in the plane of a and b, and a Born tensor is that of the atom at its site's listed position, with a row for each direction of the field.", "The structure's stability wasn't tested in HSE06.", "The values leave out spin–orbit coupling.", "The remaining notes are on the crystal's structure and ground state.", "The gap in r²SCAN+rVV10 is typically 20 to 30% too narrow, by our tests."], "caution": "Some of these results are doubtful; see the notes after them.", "values": {"electronic_permittivity": 10.2, "refractive_index": 3.2, "principal_refractive_indices": [2.271, 3.576, 3.576], "birefringence": 1.305, "reflectance_below_the_gap": 0.274, "electronic_polarisability_Å3_per_formula_unit": 9.8, "electronic_permittivity_tensor": [[12.8, 0, 0], [0, 12.8, 0], [0, 0, 5.16]], "born_charges_e": [{"site": "W", "mean": -0.44, "tensor": [[-0.51, 0, 0], [0, -0.51, 0], [0, 0, -0.31]]}, {"site": "S", "mean": 0.22, "tensor": [[0.26, 0, 0], [0, 0.26, 0], [0, 0, 0.15]]}]}, "measured": ["The measured refractive index is 2.44, for light of 1,550 nm polarised along c, by spectroscopic ellipsometry, on exfoliated multilayer flakes (Munkhbat et al., ACS Photonics, 2022).", "The measured refractive index is about 3.75, for light of 1,550 nm polarised in the basal plane, by spectroscopic ellipsometry, on exfoliated multilayer flakes (Munkhbat et al., ACS Photonics, 2022).", "The measured birefringence is about 1.31, optically negative, for light of 1,550 nm, by spectroscopic ellipsometry, on exfoliated multilayer flakes (Munkhbat et al., arXiv:2203.13793, 2022).", "An index that is measured with visible or near-infrared light lies above its long-wavelength limit, and the more so the nearer the light is to the gap.", "Measured on WS2 (3R, R3m): electronic permittivity 6.8 (along c, from reflectance at 0.83 um, at liquid-nitrogen temperature).", "Measured on WS2 (3R, R3m): electronic permittivity 19 (in the basal plane, 298 K, derived from reflectance at 0.83 um).", "Measured on WS2 (3R, R3m): electronic permittivity 6.8 (along c, 77 K, derived from reflectance at 0.83 um, liquid-nitrogen temperature).", "Measured: refractive index 2.44 (layered, uniaxial, at 1550 nm, along c, spectroscopic ellipsometry).", "Measured: refractive index 3.75 (at 1550 nm, in the basal plane, spectroscopic ellipsometry)."], "structure": {"cell": {"a": 3.17, "c": 12.492}, "sites": [["W", "2c", "1/3", "2/3", 0.25], ["S", "4f", "1/3", "2/3", 0.6249]], "relaxed_in": "r²SCAN+rVV10", "starting_structure": "a measured one from the Crystallography Open Database"}, "ground_state": {"method": "r²SCAN+rVV10", "program": "dft", "energy_above_hull_meV_per_atom": 0, "magnetic_order": "none"}, "notes_on_the_results": {"notes": ["Where the gap without exact exchange is narrow or closed, as it is here, HSE06's electronic permittivity can be far off."]}, "run_times": {"this_property": ["HSE06 single point (6 atoms, 72 k-points): 12 s on 16 vCPUs (AMD EPYC).", "HSE06 DFPT permittivity and Born charges with their ground state (6 atoms, 72 k-points, 128-point k-mesh for the field's response in a reduced basis, 16-point k-mesh for the exact exchange in that response): 9.8 min on 16 vCPUs (AMD EPYC).", "Together these used 2.7 vCPU-hours."]}}